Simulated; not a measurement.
{"subject": "Diffusion of one W adatom on Mo(110) with Ru in a quarter of its top layer", "series": ["Adatoms on Mo(110) with Ru in a quarter of its top layer, in which the adatom changes", "W adatoms on Mo(110), with a solute in a quarter of its top layer, in which the solute changes"], "substrate": "The cell has Mo₆₀Ru₄ and one adatom, in 10.89 × 10.89 Å at 109°, and is 22.2 Å high. It was cut from the bcc crystal (a = 3.143 Å in r²SCAN+rVV10), with close-packed rows along x, and its lowest 32 atoms are held. The added element's arrangement is a chosen model, p(2×2), and wasn't compared with others, such as mixed, clustered or misfitted ones. The clean slab was relaxed in each semilocal method, also from one random shake, which found nothing lower by over 0.02 eV. No other reconstruction was tried, whatever the real face does.", "method": {"r²SCAN+rVV10": "Plane-wave PAW in the DFT code, with a cutoff of 450 eV (the middle of a smooth one), 3 × 3 k-points centred on Γ, Gaussian smearing of 0.15 eV extrapolated to zero, and a dipole correction. Sites and saddles were run without spin, unless a test of each found a lower magnetic state. Each site and saddle is converged to 0.03 eV/Å on DFT's own forces, and each saddle's DFT curvature along its path is negative or nearly zero, unless a doubt says otherwise. Forces had an SCF tolerance of 1e-6 eV an atom, which is looser than the default. Each energy had the default, and the program's search for lower electronic states.", "PBEsol": "Converged in the same way at its own lattice constant (-0.4%), with a cutoff of 420 eV. Its points began at r²SCAN+rVV10's, and it had no search of its own for other sites or paths.", "RPBE": "Converged in the same way at its own lattice constant (+1.0%), with a cutoff of 420 eV. Its points began at r²SCAN+rVV10's, and it had no search of its own for other sites or paths.", "search": "The learned potential PET-MAD-S v1.6.0 and then PET-OMAD-S v1.0.0, corrected to this case's 35 r²SCAN+rVV10 points, proposed the structures. From 14 unlike places it found 2 sites and traced 5 paths between sites, and 6 exchanges with one surface atom, of which DFT followed the lowest if it came within about 0.6 eV of the hops. Every energy here is DFT's, but which sites a saddle joins, and the stability of each point in other directions, rest on that corrected potential.", "left_out": "The energies have no zero-point or thermal part, and no spin–orbit coupling. The cell is neutral, and the surface has no defects but those named."}, "known_errors": ["No measurement on a strained, capped, alloyed or partly covered metal was compared. Against 87 measured barriers on flat faces, mostly of metals, r²SCAN+rVV10's median error is 26% (0.08 eV), more often too high than too low, which misses our mark of 20%. Between cases that share an adatom or a substrate and differ by over 0.1 eV, it has the right order in 169 of 186 pairs, with a mean error of 47% of the mean difference. The measurements have errors too, and those of different laboratories sometimes differ severalfold. On the 67 that all three have, the median errors are 25% in r²SCAN+rVV10, 26% in PBEsol and 19% in RPBE.", "Against 26 measured adsorption energies of metal atoms, nearly all on metals, r²SCAN+rVV10's median error is 26% (0.53 eV; always guessing the measured median gives 15%), and it binds too strongly in 21. That misses our mark of 10%.", "A harder search from other starts, begun on another potential, was made for 24 random cases of this sort. It changed none of 31 barriers by over 0.03 eV, and 2 more had a value in only one of the searches. Rearranged structures are only met by chance, and it met one over 0.1 eV below the usual search's lowest in 1 of those cases. In one its lowest site was 1.6 eV (20%) higher.", "In 15 random cases on flat metals, two more layers with a finer k-mesh and more vacuum changed barriers by a mean of 0.01 eV (2% of their mean size) and at most 0.03 eV, and adsorption energies by a mean of 0.04 eV (1% or less of their mean size) and at most 0.14 eV. In 1 case the larger cell gave no barrier. In one more the two cells' lowest sites were unlike structures, 2.8 eV apart.", "In 11 random cases on flat metals, a wider cell changed barriers by a mean of 0.01 eV (3% of their mean size) and at most 0.07 eV, and adsorption energies by a mean of 0.04 eV (1% of their mean size) and at most 0.11 eV. In one more the two cells' lowest sites were unlike structures, 1.1 eV apart."], "meanings": "An adsorption energy is from the clean slab and the free atom, and is negative where the atom binds. A barrier for hopping is the highest saddle on the lowest route that was found from the adatom's lowest site to a copy of it, less that site's energy. A structure counts as rearranged, and not as a site, if an atom of the slab has left its place, or if the adatom lies over 2 Å below where it would touch the slab from above (by covalent radii). In an exchange the adatom takes a surface atom's place, and that atom becomes the adatom. Its barrier also counts from the lowest site.", "energies_eV": {"barrier for hopping, in the easiest direction": {"r²SCAN+rVV10": 1.179, "PBEsol": 1.214, "RPBE": 1.082}, "barrier for exchange with a surface atom": {"r²SCAN+rVV10": 1.716, "PBEsol": 1.699, "RPBE": 1.684}, "adsorption energy": {"r²SCAN+rVV10": -6.745, "PBEsol": -7.621, "RPBE": -6.285}}, "agreement_between_methods": ["The barrier for hopping spans 0.132 eV among these 3 methods, or 11% of their mean size.", "The adsorption energy spans 1.336 eV among these 3 methods, or 19% of their mean size.", "Of the easiest hop and exchange, the easiest hop is lower in r²SCAN+rVV10, PBEsol and RPBE.", "They agree on the sign of each energy that more than one of them gives."], "rates_per_second": {"about": "At 25, 100, 250 and 400 °C, for crossing one copy of that saddle from the site that its barrier counts from, by transition-state theory with no tunnelling or recrossing. Every method takes r²SCAN+rVV10's prefactors, which treat the adatom alone, on a held slab, as a quantum harmonic oscillator. The prefactors haven't been checked against measurements, and an error of 0.1 eV in a barrier changes a rate 49-fold at 25 °C and 5.6-fold at 400 °C.", "hopping, in the easiest direction": {"prefactor": "2.2e12, 2.2e12, 2.2e12, 2.2e12 (from vibrations of 2.3, 3.3 and 5.0 THz at the site, and 3.1 and 5.5 THz across the saddle)", "r²SCAN+rVV10": "2.5e-8, 2.6e-4, 9.5e0, 3.2e3", "PBEsol": "6.5e-9, 8.7e-5, 4.4e0, 1.8e3", "RPBE": "1.1e-6, 5.3e-3, 8.1e1, 1.7e4", "fastest_over_slowest": "1.7e2, 61, 19, 9.7"}, "exchange with a surface atom": {"prefactor": "2.2e12, 2.2e12, 2.2e12, 2.2e12 (assumed to be that for hopping in the easiest direction, so these rates may be tenfold off or more)", "r²SCAN+rVV10": "2.1e-17, 1.4e-11, 6.4e-5, 3.1e-1", "PBEsol": "4.1e-17, 2.4e-11, 9.3e-5, 4.1e-1", "RPBE": "7.4e-17, 3.9e-11, 1.3e-4, 5.3e-1", "fastest_over_slowest": "3.5, 2.7, 2, 1.7"}}, "routes_in_r²SCAN+rVV10": {"barrier for hopping, in the easiest direction": "Routes of this height span the whole plane. On the corrected potential one of them has 2 moves, of 2.2 and 3.2 Å, and advances by (-1.8, 5.1) Å.", "barrier for exchange with a surface atom": "On the corrected potential the Mo atom that is pushed out ends 3.2 Å from where the adatom was."}, "sites_and_saddles_in_r²SCAN+rVV10": {"lowest site": {"place": "a long bridge (the lattice's own site)", "nearest_neighbours_A": "1 Ru at 2.35, 1 Mo at 2.47, 2 Mo at 2.62", "height_over_the_clean_slab's_outermost_atom_A": 1.56, "most_displaced_atom_of_the_slab": "Ru, by 0.29 Å", "adatom's_Bader_charge_e": -0.02, "adatom's_Hirshfeld_moment_muB": 0.0, "change_in_the_work_function_eV": -0.35, "atoms_around_the_adatom_A": "W 0.00 0.00 0.00; Ru -0.99 -1.40 -1.60; Mo 1.09 1.55 -1.58; Mo -1.63 1.42 -1.49; Mo 1.88 -1.07 -1.49; Mo 0.08 0.11 -3.70; Mo -3.58 -1.15 -1.55; Mo 0.11 -3.76 -1.55"}, "saddle of the hop": {"energy_over_the_lowest_site_eV": 1.179, "place": "a short bridge", "nearest_neighbours_A": "1 Mo at 2.31, 1 Mo at 2.35", "height_over_the_clean_slab's_outermost_atom_A": 1.77, "most_displaced_atom_of_the_slab": "Mo, by 0.18 Å", "adatom's_Bader_charge_e": -0.1, "adatom's_Hirshfeld_moment_muB": 0.0, "change_in_the_work_function_eV": -0.34, "adatom's_rough_share_of_the_motion_along_the_path": 0.88, "atoms_around_the_adatom_A": "W 0.00 0.00 0.00; Mo -1.48 0.02 -1.77; Mo 1.49 0.02 -1.83; Mo 0.39 2.45 -1.65; Ru -0.35 -2.50 -1.80; Mo 2.29 -2.54 -1.70; Ru -2.36 2.66 -1.87; Mo -0.45 1.32 -3.91; Mo 0.42 -1.26 -3.96"}, "saddle of the exchange": {"energy_over_the_lowest_site_eV": 1.716, "nearest_neighbours_A": "1 Mo at 2.34, 1 Ru at 2.38, 1 Mo at 2.45, 1 Mo at 2.71", "height_over_the_clean_slab's_outermost_atom_A": 0.8, "most_displaced_atom_of_the_slab": "Mo, by 1.37 Å, with its neighbours 1 W at 2.34, 1 Ru at 2.38, 1 Mo at 2.47, 1 Mo at 2.72 Å", "adatom's_Bader_charge_e": -0.08, "adatom's_Hirshfeld_moment_muB": 0.0, "change_in_the_work_function_eV": 0.01, "adatom's_rough_share_of_the_motion_along_the_path": 0.45, "atoms_around_the_adatom_A": "W 0.00 0.00 0.00; Mo -1.81 -1.48 -0.04; Ru 2.02 -0.84 -0.94; Mo 1.03 2.10 -0.73; Mo -1.84 1.81 -0.84; Mo 0.02 0.49 -2.85; Mo -0.01 -3.35 -0.85; Mo 0.86 -2.06 -2.97; Mo -1.87 -2.04 -2.90; Mo -2.70 0.51 -2.96; Ru -3.87 -0.70 -0.94; Mo 2.72 0.56 -2.98"}, "end of the exchange": {"nearest_neighbours_A": "1 Mo at 2.65, 1 Ru at 2.65, 1 Mo at 2.67, 1 Mo at 2.73, 1 Mo at 2.75, 1 Mo at 2.79, 1 Ru at 2.88, 1 Mo at 3.09, 1 Mo at 3.10, 1 Mo at 3.17", "height_over_the_clean_slab's_outermost_atom_A": 0.05, "most_displaced_atom_of_the_slab": "Mo, by 2.71 Å, with its neighbours 1 Ru at 2.34, 1 Mo at 2.46, 1 W at 2.65, 1 Mo at 2.67 Å", "place": "in the place of the atom that it pushed out", "adatom's_Bader_charge_e": 0.13, "adatom's_Hirshfeld_moment_muB": 0.0, "change_in_the_work_function_eV": -0.37, "atoms_around_the_adatom_A": "W 0.00 0.00 0.00; Mo -1.88 1.07 1.53; Ru 2.65 -0.08 -0.16; Mo 0.91 1.21 -2.20; Mo -0.82 2.61 -0.07; Mo -0.96 -1.36 -2.18; Mo 0.88 -2.64 -0.10; Ru -2.87 -0.29 -0.10; Mo -1.82 1.20 -2.19; Mo 1.87 2.47 -0.02; Mo 1.78 -1.39 -2.22; Mo -1.79 -2.66 -0.04"}, "other site 1": {"energy_over_the_lowest_site_eV": 0.176, "place": "0.2 Å from a threefold site", "nearest_neighbours_A": "2 Mo at 2.39, 1 Ru at 2.51", "height_over_the_clean_slab's_outermost_atom_A": 1.73, "most_displaced_atom_of_the_slab": "Ru, by 0.19 Å", "adatom's_Bader_charge_e": -0.01, "adatom's_Hirshfeld_moment_muB": 0.0, "change_in_the_work_function_eV": -0.37, "atoms_around_the_adatom_A": "W 0.00 0.00 0.00; Mo -0.46 -1.60 -1.71; Mo 1.36 0.96 -1.71; Ru -1.50 1.06 -1.72; Mo 2.24 -1.58 -1.70; Mo 0.41 -0.29 -3.90; Mo 0.41 3.57 -1.77; Mo -3.23 -1.58 -1.77"}}, "clean_surface": {"work_function_eV": {"r²SCAN+rVV10": 4.7, "PBEsol": 4.69, "RPBE": 4.41}, "top_layer's_d_band_centre_from_the_Fermi_level_eV": {"r²SCAN+rVV10": {"Mo": -0.28, "Ru": -1.5}}}, "free_atom": {"moment_muB": {"r²SCAN+rVV10": 6.0, "PBEsol": 6.0, "RPBE": 6.0}, "note": "Each is that method's lowest state, while the real atom has 4 unpaired electrons (by ASE's table)."}, "run_times": ["r²SCAN+rVV10 relaxation of a bulk metal in the DFT code (1 atoms): 9 s on 8 vCPUs (AMD EPYC).", "r²SCAN+rVV10 relaxation of a clean slab (64 atoms): 403 s on 16 vCPUs (AMD EPYC).", "search for sites and paths on the learned potential PET-MAD-S v1.6.0 (65 atoms): 416 s on 8 vCPUs (AMD EPYC).", "r²SCAN+rVV10 single points that steer the search in the DFT code, 7 runs (65 atoms): 11 to 24 s each on one H100.", "search for sites and paths on the learned potential PET-OMAD-S v1.0.0, corrected to the DFT points so far, 4 runs (65 atoms): 275 to 495 s each on 8 vCPUs (AMD EPYC).", "r²SCAN+rVV10 points that settle a minimum, and its search for lower states, in the DFT code, 3 runs (65 atoms): 41 to 64 s each on one H100.", "r²SCAN+rVV10 points that settle a saddle, and its search for lower states, in the DFT code, 2 runs (65 atoms): 46 to 53 s each on one H100.", "r²SCAN+rVV10 single point of a clean slab, with the search for lower states, in the DFT code (64 atoms): 627 s on 16 vCPUs (AMD EPYC).", "r²SCAN+rVV10 states of a free atom in the DFT code (1 atoms): 31 s on 8 vCPUs (AMD EPYC).", "r²SCAN+rVV10 single points for the adatom's vibrations in the DFT code, 2 runs (65 atoms): 22 to 25 s each on one H100.", "PBEsol relaxation of a bulk metal in the DFT code (1 atoms): 7 s on 8 vCPUs (AMD EPYC).", "PBEsol relaxation of a clean slab, 2 runs (64 atoms): 32 to 279 s each on 16 vCPUs (AMD EPYC).", "PBEsol single point of a clean slab, with the search for lower states, in the DFT code (64 atoms): 290 s on 16 vCPUs (AMD EPYC).", "PBEsol states of a free atom in the DFT code (1 atoms): 13 s on 8 vCPUs (AMD EPYC).", "PBEsol points that settle a minimum, and its search for lower states, in the DFT code, 2 runs (65 atoms): 25 to 35 s each on one H100.", "PBEsol points that settle a saddle, and its search for lower states, in the DFT code, 2 runs (65 atoms): 28 to 61 s each on one H100.", "RPBE relaxation of a bulk metal in the DFT code (1 atoms): 7 s on 8 vCPUs (AMD EPYC).", "RPBE relaxation of a clean slab, 2 runs (64 atoms): 39 to 290 s each on 16 vCPUs (AMD EPYC).", "RPBE single point of a clean slab, with the search for lower states, in the DFT code (64 atoms): 304 s on 16 vCPUs (AMD EPYC).", "RPBE states of a free atom in the DFT code (1 atoms): 13 s on 8 vCPUs (AMD EPYC).", "RPBE points that settle a minimum, and its search for lower states, in the DFT code, 2 runs (65 atoms): 29 to 43 s each on one H100.", "RPBE points that settle a saddle, and its search for lower states, in the DFT code, 2 runs (65 atoms): 36 to 43 s each on one H100."]}